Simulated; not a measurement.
{"formula": "Rb2BaOsO6", "space_group": "R-3", "property": "electric field gradients and quadrupole couplings", "method": {"name": "r²SCAN", "program": "dft", "known_error": "These runs use's own PAW data, which differ from the ground state's."}, "notes": ["The gradients are for atoms at rest. Vzz is the tensor's principal value of largest size. A coupling is the size of eQVzz/h, for the isotope's tabulated quadrupole moment Q (Stone, IAEA, INDC(NDS)-0833, 2021).", "Spin–orbit coupling is left out, which can move the gradients at and beside Os. In our tests it moved some heavy elements' by next to nothing, and Bi's in Bi₂Se₃ by over half.", "We haven't compared a gradient at Os with measurement, so the known error doesn't cover it.", "The remaining notes are on the crystal's structure and ground state.", "The gap in r²SCAN is typically 20 to 30% too narrow, by our tests."], "structure": {"cell": {"a": 6.298, "c": 15.392}, "sites": [["Rb", "6c", 0, 0, 0.2502], ["Ba", "3a", 0, 0, 0], ["Os", "3b", 0, 0, 0.5], ["O", "18f", 0.0571, 0.5142, 0.236]], "relaxed_in": "r²SCAN", "starting_structure": "a calculated one from the Alexandria database"}, "values": {"sites": {"Rb": {"Vzz_1e21_V_per_m2": 0.115, "asymmetry": 0.0, "isotope": "87Rb", "quadrupole_coupling_size_MHz": 0.373, "highest_NQR_line_MHz": 0.186}, "Ba": {"Vzz_1e21_V_per_m2": 0.4, "asymmetry": 0.0, "isotope": "137Ba", "quadrupole_coupling_size_MHz": 2.31, "highest_NQR_line_MHz": 1.15}, "Os": {"Vzz_1e21_V_per_m2": 0.039, "asymmetry": 0.0, "Vzz_axis": "along c", "isotope": "189Os", "quadrupole_coupling_size_MHz": 0.815, "highest_NQR_line_MHz": 0.407}, "O": {"Vzz_1e21_V_per_m2": 1.89, "asymmetry": 0.01, "isotope": "17O", "quadrupole_coupling_size_MHz": 1.17, "highest_NQR_line_MHz": 0.352}}}, "ground_state": {"method": "r²SCAN", "program": "dft", "energy_above_hull_meV_per_atom": 4, "magnetic_order": "none"}, "notes_on_the_results": {"notes": ["By Löwdin's projections in the DFT code, Os's d orbitals hold 5.36 electrons, and dxy + dx²−y² − (dxz + dyz)/2 − dz² is 0.00, with z along the axis of Vzz. These counts move charge from anions to cations, so they compare only between sites with like neighbours, and to about 0.03 electron. A positive imbalance makes Vzz more positive, but uneven p orbitals, which aren't counted, often outweigh it."]}, "run_times": {"this_property": ["r²SCAN single point with electric field gradients (10 atoms, 6×6×6 k-mesh): 26 s on 4 vCPUs (Intel Xeon).", "r²SCAN single point (10 atoms, 6×6×6 k-mesh): 16 s on 4 vCPUs (Intel Xeon).", "Together these used 2.8 vCPU-minutes."]}}